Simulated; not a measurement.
{"formula": "PbCuPuS3", "space_group": "P2_1/m", "property": "Bader charges", "method": {"name": "r²SCAN, with Bader's analysis of the density", "program": "our DFT code", "known_error": "In our tests on over 100 crystals, our DFT code's and VASP's mean charges of an element differed by 0.01 e in the median, and by about 0.3 e at most, in perchlorates, where our DFT code's match a calculation with all the electrons."}, "notes": ["A Bader charge is not an oxidation state: in a salt it's usually smaller, and in an alloy it also counts how the atoms share the space.", "Our own script averages the atoms' charges, and gives any maximum of the density on a bond between two like atoms of a non-metal or metalloid to those atoms.", "The values leave out spin–orbit coupling.", "The remaining notes are on the crystal's structure and ground state.", "A partly filled 5f shell has several states in r²SCAN, and a calculation can end in one that is up to 0.1 eV per atom above the lowest, with another gap and another ranking of the magnetic orders. An order of the 5f electrons can distort a crystal far more here than it really does: in our tests it strained a cubic one by 3.5%.", "r²SCAN puts the filled 5f levels of plutonium too high and the empty ones too low, so the real gap may be much wider than r²SCAN's.", "The ground state's two gaps alone don't show whether spin–orbit coupling has inverted the bands.", "With spin–orbit coupling a gap in r²SCAN is usually too narrow, unless the bands are inverted, so it needn't be nearer the real one than the gap without.", "r²SCAN can choose the wrong magnetic order, or give one to a crystal that really has none."], "caution": "The crystal's structure or ground state is in some doubt; see the notes after the results.", "structure": {"cell": {"a": 4.001, "b": 10.538, "c": 6.78, "beta": 107.04}, "sites": [["Pb", "2e", 0.3144, 0.25, 0.4896], ["Cu", "2e", 0.5284, 0.25, 0.0572], ["Pu", "2a", 0, 0, 0], ["S", "2e", 0.9225, 0.25, 0.8544], ["S", "4f", 0.365, 0.5752, 0.7256]], "relaxed_in": "r²SCAN", "starting_structure": "a calculated one from the Alexandria database"}, "values": {"mean_charges_e": {"Pb": 1.12, "Cu": 0.42, "Pu": 1.77, "S": -1.11}, "mean_basin_volumes_Å3": {"Pb": 24.8, "Cu": 13.0, "Pu": 19.9, "S": 26.3}}, "ground_state": {"method": "r²SCAN", "program": "our DFT code", "energy_above_hull_meV_per_atom": 15, "magnetic_order": "ferromagnetic", "kind_of_order_is_decided_in_this_method": false}, "notes_on_the_results": {"notes": ["The remaining notes are on the crystal's structure and ground state.", "The crystal's relaxation began in space group Cmcm with 12 atoms in the primitive cell, and didn't keep that symmetry.", "The ground state's moments on plutonium are the spins alone, without the orbital moments that spin–orbit coupling brings. The real moments on plutonium, and their order, may be quite different, or they may vanish.", "The magnetic order is undecided, since an order that lay near or below parallel spins in rougher runs has no final run on this structure.", "The gap depends on the magnetic order: on the k-points of the final runs in r²SCAN, an order with opposed spins at +6.6 meV per Pu has a gap about 0.3 eV wider than the given order's."]}, "run_times": {"this_property": ["Our DFT code, r²SCAN single point with Bader charges (24 atoms, 96 k-points, spin-polarised): 4.2 min on 16 vCPUs (Intel Xeon)."]}}